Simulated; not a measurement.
{"formula": "Zr2FePdBi2", "space_group": "I-42d", "property": "piezoelectric response", "method": {"name": "r²SCAN, from the Berry phases and stresses of strained cells, the Born charges and the vibrations at Γ, at 0 K", "program": "dft", "known_error": "In our tests of r²SCAN on three crystals like wurtzite, d₃₃ was 2 to 20% from the measured one, and a soft crystal's coefficients, or those whose electrons' and atoms' parts largely cancel, can be much further off."}, "notes": ["The coefficients are the independent ones of one domain, in Voigt's notation, with x along a and y in the plane of a and b. e is for a held strain, and d for a free crystal. Both change sign in the inverted crystal.", "The values leave out spin–orbit coupling.", "The remaining notes are on the crystal's structure and ground state.", "r²SCAN puts the magnetic metals Cr, Fe and Co too low in energy beside many of their compounds, so one that has been made can seem unstable, most of all where that element is among its competing phases."], "caution": "The crystal's structure or ground state is in some doubt; see the notes after the results.", "structure": {"cell": {"a": 6.357, "c": 12.594}, "sites": [["Zr", "8d", 0.2371, 0.25, 0.125], ["Fe", "4a", 0, 0, 0], ["Pd", "4b", 0, 0, 0.5], ["Bi", "8d", 0.7626, 0.25, 0.125]], "relaxed_in": "r²SCAN", "starting_structure": "a calculated one from the Open Quantum Materials Database"}, "values": {"largest_longitudinal_e_C_per_m2": 1.26, "largest_longitudinal_d_pC_per_N": 13.9, "largest_shear_d_pC_per_N": 38.4, "size_of_hydrostatic_d_pC_per_N": 0.0, "largest_longitudinal_g_mV_m_per_N": 43.2, "largest_thickness_coupling_k2_percent": 2.8, "largest_shear_thickness_coupling_k2_percent": 9.7, "largest_clamped_film_e31f_C_per_m2": 1.9, "largest_harvesting_figure_GPa": 11.2, "e_C_per_m2": {"e14": 0.86, "e36": 1.56}, "d_pC_per_N": {"d14": 16.9, "d36": 38.4}, "elastic_constants_GPa": {"C11": 206, "C12": 84.8, "C13": 79.5, "C33": 216, "C44": 50.9, "C66": 40.5}}, "ground_state": {"method": "r²SCAN", "program": "dft", "energy_above_hull_meV_per_atom": 54, "magnetic_order": "none"}, "notes_on_the_results": {"notes": ["The longitudinal e is largest in size along (x, y, z) = (0.58, 0.58, 0.58), at +1.26 C/m². Of that, +0.16 comes from the electrons with the atoms held, and +1.10 from the atoms' shifts.", "A plate's most nearly longitudinal thickness vibration has a coupling k² of up to 2.8%, with the plate's normal along (x, y, z) = (0.59, 0.59, 0.56). Along it, the static permittivity with the cell held is 33.1, and the stiffness against stretching is 187 GPa. A shear thickness vibration's k² is up to 9.7%, with the normal along (x, y, z) = (0.74, 0.00, 0.68). Its motion is along (x, y, z) = (0.00, 1.00, 0.00), with an e of 1.20 C/m² in size and a stiffness at zero field of 45.3 GPa. The static permittivity along that normal is 33.7.", "In a film that its substrate holds in the plane, the transverse coefficient e₃₁,f, which is the charge on its faces for a stretch in the plane, is up to 1.90 C/m² in size, with the film's normal along (x, y, z) = (0.41, 0.41, 0.82). With that normal, e₃₁,f is −1.90 C/m² for a stretch along (x, y, z) = (0.71, −0.71, 0.00), against −0.03 for one across that. Of the −1.90, −0.22 comes from the electrons with the atoms held, and −1.68 from the atoms' shifts. The harvesting figure e₃₁,f²/ε is up to 11.2 GPa, with the normal along (x, y, z) = (0.42, 0.42, 0.80), where e₃₁,f is 1.89 C/m² in size and the film's relative permittivity is 36.2.", "In size, the largest longitudinal d is 13.9 pC/N, along (x, y, z) = (0.58, 0.58, 0.58). The largest voltage coefficient g of a plate with electrodes on its faces, which is d over the free crystal's permittivity, both along its normal, is 43.2 mV m/N, along (x, y, z) = (0.59, 0.59, 0.54). The largest shear coefficient of any cut is 38.4 pC/N in size, with the field along c, and the shear in the plane normal to the field. The crystal isn't polar, so an equal pressure on all sides gives no polarisation.", "The remaining notes are on the crystal's structure and ground state.", "Spin–orbit coupling narrows the gap in r²SCAN little, if at all. In our tests on such compounds of Pb, Bi or Po, that gap was typically 20 to 30% narrower than HSE06's, which may itself be too wide."]}, "run_times": {"this_property": ["r²SCAN DFPT Γ-point phonons, permittivity and Born charges with their ground state (12 atoms, 5×5×5 k-mesh, further k-points of its own for the field's response): 73 s on 16 vCPUs (AMD EPYC).", "r²SCAN single point with Berry-phase polarisation, 3 runs (12 atoms, 6×6×6 k-mesh): 32 to 45 s each on 4 vCPUs (AMD EPYC), summing to 2.0 min.", "r²SCAN single point with Berry-phase polarisation, 2 runs (12 atoms, 6×6×6 k-mesh): 19 s each on 16 vCPUs (AMD EPYC).", "Together these used 38 vCPU-minutes."]}}